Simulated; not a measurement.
{"formula": "CoCl2", "space_group": "R-3m", "property": "magnetic ordering temperature, exchange couplings and magnons", "method": {"name": "r²SCAN+U+rVV10 (U = 2.3 eV on Co) fit to collinear orders' energies, with a classical Monte Carlo", "program": "The DFT code and UppASD 6.0.2", "known_error": "On oxides and fluorides with a U it was mostly too low, and came within a quarter of the measured ordering temperature for 7 of 9 in our first test but only 1 of 11 in a second, where it gave 0.1 to 2 times the measured one, and it was far too high for a ferromagnetic iodide."}, "notes": ["The couplings are from the energies of collinear orders, with the relaxed crystal held. 16 runs were made, in cells of up to 12 atoms. The k-meshes have 40 to 100 points.", "The magnons are from linear spin-wave theory without anisotropy.", "The Curie–Weiss temperature is much rougher than an ordering temperature, and can have the wrong sign where couplings compete.", "A coupling's neighbours are the number of such pairs that an atom of its first site has, on average.", "With the same couplings, quantum spins S would have mean-field and Curie–Weiss temperatures (S + 1)/S times as large as these classical ones.", "With a U the couplings and magnons may still be too strong. Classical spins order too low, which can hide that in the temperature.", "The remaining notes are on the crystal's structure and ground state.", "In our tests on five chlorides and bromides, the gap in r²SCAN with a U was up to 1.5 eV too narrow.", "r²SCAN+U+rVV10 can choose the wrong magnetic order, or give one to a crystal that really has none."], "values": {"neel_temperature_K": 20, "mean_field_temperature_K": 35, "curie_weiss_temperature_K": 28, "model_keeps_the_order": true, "magnon_bandwidth_meV": 9.8, "fastest_magnon_speed_km_per_s": 0.55, "slowest_magnon_speed_km_per_s": 0.42, "mean_spins_with_what_they_induce_μB": {"Co": 3.0}, "chief_couplings": [{"pair": "Co–Co", "distance_Å": 3.55, "neighbours": 6, "spins": "parallel", "J_meV": 1.72}, {"pair": "Co–Co", "distance_Å": 7.04, "neighbours": 6, "spins": "opposed", "J_meV": -0.16}, {"pair": "Co–Co", "distance_Å": 7.11, "neighbours": 6, "spins": "parallel", "J_meV": -0.36}]}, "measured": ["The measured magnetic order is antiferromagnetic, with ferromagnetic layers stacked antiferromagnetically along c, at low temperature (quoted by Hutchings, Journal of Physics C Solid State Physics, 1973).", "The measured Néel temperature is 24.9 K (quoted by Hutchings, Journal of Physics C Solid State Physics, 1973).", "A real order can be non-collinear, or repeat over a longer distance than any of the few arrangements that are calculated.", "Measured: Curie-Weiss temperature 38.1 K (CdCl2 type, magnetic susceptibility).", "Measured: Curie-Weiss temperature 38 K.", "Measured: Néel temperature 25 K (hexagonal layer, weighted mean of several measurement methods).", "Measured: Néel temperature 24.9 K (specific heat maximum)."], "structure": {"cell": {"a": 3.555, "c": 17.174}, "sites": [["Co", "3a", 0, 0, 0], ["Cl", "6c", 0, 0, 0.2559]], "relaxed_in": "r²SCAN+U+rVV10 (U = 2.3 eV on Co)", "starting_structure": "a measured one from the Crystallography Open Database"}, "ground_state": {"method": "r²SCAN+U+rVV10", "program": "dft", "energy_above_hull_meV_per_atom": 0, "magnetic_order": "antiferromagnetic"}, "notes_on_the_results": {"notes": ["They are fitted to E = −Σ J e·e over pairs of unit vectors, so a positive J favours parallel spins. There are 5 couplings, out to 7.1 Å, which take in those of longer bonds. Of the couplings, 2 are too small to tell from none, and taken as none. The fit misses the energies by 0.05 meV per spin, where those energies span 7.8 meV per spin.", "All of one atom's couplings add up to: Co +9.10 meV. In such a sum each counts as positive where it favours this order. In the model, parallel spins lie 0.94 meV per spin above this order, with the structure held.", "In the model this order is stable against every small turn, so no spiral, canting or other order lies lower."]}, "run_times": {"this_property": ["r²SCAN+U+rVV10 single point, 16 runs (spin-polarised): from 7 s (6 atoms, 100 k-points) to 17 s (12 atoms, 40 k-points) on 4 vCPUs (AMD EPYC), summing to 3.3 min.", "UppASD, classical Heisenberg Monte Carlo temperature scan with the model's ground state and spin waves (2 spins and 18 couplings per cell, supercells of some thousands of spins): 26 s on 16 vCPUs (AMD EPYC).", "Together these used 20 vCPU-minutes."]}}